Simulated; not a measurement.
{"material": "GaN with Zn on 16.7% of the cation sites and Zr on 16.7% of the cation sites, as a (0001) film at 0% biaxial strain", "series": ["GaN with 8 X on cation sites and 8 Zr on cation sites, in a cell of 48 formula units, as a film at 0% strain: the element X changes", "GaN with 8 Zn on cation sites and 8 X on cation sites, in a cell of 48 formula units, as a film at 0% strain: the element X changes", "GaN with n Zn on cation sites and n Zr on cation sites, in a cell of 48 formula units, as a film at 0% strain: the number n changes", "GaN with 8 Zn on cation sites and 8 Zr on cation sites, in a cell of 48 formula units, as a film: the strain changes"], "method": "Plane-wave PAW DFT in our DFT code, with static nuclei, in a neutral periodic cell of 48 formula units, Ga32Zn8Zr8N48. Structures were searched with the learned potential PET-MAD, which also proposed the steps, and relaxed on r²SCAN+rVV10's forces at the k-point (¼, ¼, ¼). Values in r²SCAN, PBEsol and LDA are each relaxed again in that functional, on its own lattice, and HSE06's are single points on the r²SCAN+rVV10 structures. Energies, gaps and charges are taken on four k-points that include Γ, after a search for lower electronic states, which also tries spin in the main method, and in the others if the gap is narrow. A gap is between the last filled and the first empty level there, a defect's included. The smooth cutoff is centred at 570 eV, or 510 eV in HSE06. The film is a bulk cell with no surfaces, whose plane is held at this strain from the same composition's stress-free wurtzite phase (positive is tensile). Its height is free. The cations are in one fixed quasi-random arrangement. Coordinations are Hoppe's effective ones, with their weighted bond lengths. The dopants' and vacancies' sites aren't searched again in the reversed state, so it can differ in energy. Uniform reversal is a climbing elastic band on which the columns of atoms along c are held in step. The atoms are otherwise free. A barrier is its top over the starting state. That top wasn't tested for a second unstable direction, so a lower way may lie beside it. The polarisation is half the charge that a reversal moves along c, by Berry phases. Those phases, and the images' and the reversed state's energies, are at (¼, ¼, ¼). The steepest slope is the field along c at which the band's own path would run downhill throughout. Nothing is relaxed in a field, so it only estimates the intrinsic coercive field. Real films switch by nuclei and moving walls, at lower fields. The free path holds no atoms, and its barrier depends on the cell's size. It was searched with PET-MAD, on which its way between the saddles rests. The other methods have only the saddle that is highest in the main one.", "known_errors": ["The checks against measurements give mean differences, for r²SCAN+rVV10 unless another method is named. Our marks were set beforehand. A value's is in brackets, and changes between compositions or stresses have to be within 50% of their size, with 80% going the right way.", "The polarisation, against the remanent one of AlScN, AlBN, AlYN, AlGdN, GaScN and ZnMgO films: 7% off on 15 values (mark 10%); the changes are 37% off; 6 of 6 go the right way. This met our marks.", "The steepest slope of a uniform reversal's energy against its polarisation, in stress-free cells, against alloy films' coercive fields: 4.0 times as large on 9 values (mark 50%). This missed our marks. In clamped AlScN it's 6 times. Films switch by nuclei and moving walls.", "That slope's relative changes, against those of coercive fields: the changes are 39% off; 12 of 14 go the right way. This met our marks.", "Barriers have no measured values. Other dopants weren't checked, nor the effects of vacancies.", "VASP's r²SCAN+rVV10 differs by 1% on 6 barriers (of 228 meV per formula unit on average).", "In undoped crystals, on 24 barriers (of 409 meV per formula unit on average), the differences from the RPA are 3% for r²SCAN+rVV10, 4% for r²SCAN, 8% for PBEsol, 4% for LDA and 2% for HSE06.", "The free path is searched twice, the second time harder, and the lower sound one is kept. ", "Our DFT code warns that the Berry phases' mesh is coarse, but 2×2×4 k-points changed 7 polarisations by 0.2% at most.", "Another quasi-random arrangement of the dopants changed 12 uniform barriers by 4% on average, and 19 meV per formula unit at most."], "starting_state": {"r²SCAN+rVV10": {"a_A": 3.267, "c_A": 5.213, "c_over_a": 1.596, "mean_u": 0.3826, "least_and_most_buckling_of_a_column_A": [0.44, 0.69], "volume_per_cation_site_A3": 24.09, "by_element": {"Ga": {"coordination": 3.9, "bond_A": 1.952, "bader_charge_e": 1.65}, "Zn": {"coordination": 3.9, "bond_A": 2.034, "bader_charge_e": 1.1}, "Zr": {"coordination": 4.0, "bond_A": 2.065, "bader_charge_e": 2.3}, "N": {"coordination": 3.9, "bond_A": 1.982, "bader_charge_e": -1.67}}, "mean_stress_in_the_plane_GPa": 0.0}, "gap_eV": {"r²SCAN+rVV10": 1.74, "HSE06": 2.59}}, "uniform_reversal": {"by the layered hexagonal structure": {"motion": "Each buckled layer flattens, and buckles the other way.", "barrier_meV_per_formula_unit": {"r²SCAN+rVV10": 363.0, "r²SCAN": 360.3, "PBEsol": 341.6, "LDA": 358.4, "HSE06": 365.9}, "polarisation_uC_per_cm2": {"r²SCAN+rVV10": 121.2, "r²SCAN": 121.0, "PBEsol": 121.3, "LDA": 123.2}, "steepest_slope_as_a_field_there_and_back_MV_per_cm": {"r²SCAN+rVV10": [30.6, 30.5], "r²SCAN": [30.2, 30.4], "PBEsol": [28.8, 28.8], "LDA": [30.7, 30.6]}, "reversed_state's_energy_meV_per_formula_unit": {"r²SCAN+rVV10": -4.1, "r²SCAN": -3.8, "PBEsol": -4.1, "LDA": -4.7}, "r²SCAN+rVV10": {"anions'_mean_travel_against_the_cations_A": 1.224, "effective_charge_of_an_anion_over_that_travel_e": -2.98, "images": {"charge_switched_uC_per_cm2": [0.0, 5.0, 18.1, 38.4, 62.3, 90.1, 120.8, 149.0, 176.7, 202.2, 223.3, 236.9, 242.5], "energy_meV_per_formula_unit": [0.0, 7.0, 42.4, 125.1, 232.0, 325.3, 363.1, 331.3, 243.4, 130.6, 42.8, 4.1, -4.1], "largest_force_left_eV_per_A": 0.08}}, "top": {"r²SCAN+rVV10": {"a_A": 3.267, "c_A": 5.01, "c_over_a": 1.534, "mean_u": 0.5003, "least_and_most_buckling_of_a_column_A": [-0.02, 0.01], "volume_per_cation_site_A3": 23.15, "by_element": {"Ga": {"coordination": 3.1, "bond_A": 1.869, "bader_charge_e": 1.68}, "Zn": {"coordination": 3.1, "bond_A": 1.925, "bader_charge_e": 1.11}, "Zr": {"coordination": 4.0, "bond_A": 2.05, "bader_charge_e": 2.31}, "N": {"coordination": 3.2, "bond_A": 1.901, "bader_charge_e": -1.69}}, "mean_stress_in_the_plane_GPa": -16.0}, "gap_eV": {"r²SCAN+rVV10": 1.81, "HSE06": 2.61}}}}, "lowest_free_path_found": {"search": "PET-MAD relaxed 10 paths, towards 1 reversed state. The one that was kept, by its r²SCAN+rVV10 top, began as the route by the layered hexagonal structure, taken by single columns. It has 16 high summits in PET-MAD, of which r²SCAN+rVV10 refined 1.", "barrier_meV_per_formula_unit": {"r²SCAN+rVV10": 88.1, "r²SCAN": 83.9, "PBEsol": 83.6, "LDA": 88.3, "HSE06": 82.7}, "r²SCAN+rVV10": {"barrier_eV_per_cell": 4.23, "barrier_over_the_lowest_uniform_one": 0.24, "columns_at_the_top": {"under a fifth of the way": 5, "on their way": 1, "over four fifths of the way": 18}}, "top": {"r²SCAN+rVV10": {"a_A": 3.267, "c_A": 5.27, "c_over_a": 1.613, "mean_u": 0.5662, "least_and_most_buckling_of_a_column_A": [-0.72, 0.67], "volume_per_cation_site_A3": 24.35, "by_element": {"Ga": {"coordination": 3.9, "bond_A": 1.942, "bader_charge_e": 1.66}, "Zn": {"coordination": 3.9, "bond_A": 2.027, "bader_charge_e": 1.1}, "Zr": {"coordination": 3.9, "bond_A": 2.066, "bader_charge_e": 2.31}, "N": {"coordination": 3.9, "bond_A": 1.974, "bader_charge_e": -1.67}}, "mean_stress_in_the_plane_GPa": -1.4}, "gap_eV": {"r²SCAN+rVV10": 1.77, "HSE06": 2.6}}}, "changes": {"from": "GaN with Zn on 16.7% of the cation sites and Zr on 16.7% of the cation sites, stress-free", "the barrier to uniform reversal by the layered hexagonal structure, in meV per formula unit": {"r²SCAN+rVV10": 84.0, "r²SCAN": 73.8, "PBEsol": 81.3, "LDA": 88.8, "HSE06": 86.8, "methods_agree_on_the_sign": "yes"}, "the barrier on the lowest free path found, in meV per formula unit": {"r²SCAN+rVV10": 1.2, "r²SCAN": 2.6, "PBEsol": 2.5, "LDA": 1.0, "HSE06": 5.6, "methods_agree_on_the_sign": "too close to tell"}, "the polarisation that reverses by the layered hexagonal structure, in μC/cm²": {"r²SCAN+rVV10": -0.1, "r²SCAN": 0.0, "PBEsol": 0.0, "LDA": 0.0, "methods_agree_on_the_sign": "too close to tell"}}, "r²SCAN+rVV10_structure_at_the_top_by_the_layered_hexagonal_structure": {"cell_A": [[9.8, 0.0, 0.0], [0.0, 11.316, 0.0], [0.0, 0.0, 10.02]], "fractional_positions": {"Ga": "0.9957 0.0126 0.9700; 0.1680 0.2455 0.9662; 0.0010 0.1634 0.2267; 0.9881 0.0026 0.4695; 0.1623 0.2450 0.4745; 0.9989 0.1682 0.7132; 0.1648 0.4126 0.7145; 0.0014 0.6769 0.2143; 0.1666 0.9282 0.2184; 0.9949 0.4992 0.4671; 0.9946 0.6661 0.7229; 0.1640 0.9312 0.7209; 0.3293 0.1661 0.2337; 0.4975 0.4027 0.2283; 0.5027 0.2417 0.4843; 0.3398 0.4983 0.9642; 0.5074 0.7469 0.9491; 0.4962 0.9279 0.2087; 0.5106 0.7561 0.4912; 0.5006 0.9193 0.7307; 0.8305 0.2451 0.9601; 0.6625 0.1575 0.2220; 0.6670 0.9944 0.4750; 0.8279 0.2459 0.4817; 0.6664 0.1606 0.7219; 0.8346 0.4149 0.7182; 0.6645 0.5010 0.9521; 0.8323 0.9236 0.1930; 0.6702 0.5009 0.4915; 0.8299 0.7555 0.4776; 0.6747 0.6694 0.7253; 0.8317 0.9200 0.7477", "Zn": "0.1648 0.4109 0.2236; 0.3344 0.0007 0.9609; 0.3380 0.0055 0.4807; 0.3308 0.1636 0.7100; 0.5011 0.4138 0.7191; 0.3399 0.6640 0.7190; 0.6607 0.9936 0.9683; 0.8295 0.7561 0.9626", "Zr": "0.0043 0.4967 0.9727; 0.1738 0.7602 0.9469; 0.1664 0.7589 0.4900; 0.4964 0.2454 0.9568; 0.3374 0.6654 0.2194; 0.3370 0.4917 0.4797; 0.8309 0.4090 0.2266; 0.6722 0.6709 0.2158", "N": "0.9986 0.0019 0.2124; 0.1600 0.2461 0.2320; 0.9933 0.1663 0.4787; 0.1502 0.4128 0.4842; 0.9951 0.0036 0.7274; 0.1621 0.2497 0.7090; 0.9986 0.1767 0.9618; 0.1825 0.4111 0.9537; 0.0039 0.5123 0.1995; 0.1625 0.7607 0.2179; 0.9914 0.6617 0.4772; 0.1568 0.9292 0.4713; 0.9972 0.4994 0.7400; 0.1642 0.7543 0.7179; 0.9992 0.6726 0.9604; 0.1567 0.9288 0.9680; 0.3317 0.0011 0.2259; 0.5010 0.2418 0.2063; 0.3342 0.1773 0.4518; 0.5175 0.4063 0.4670; 0.3335 0.9953 0.7158; 0.5037 0.2451 0.7364; 0.3226 0.1641 0.9931; 0.5026 0.4247 0.9796; 0.3364 0.4882 0.2443; 0.5040 0.7648 0.2173; 0.3469 0.6724 0.4482; 0.5029 0.9149 0.4817; 0.3292 0.4979 0.6980; 0.5091 0.7478 0.7242; 0.3457 0.6604 0.9932; 0.4961 0.9075 0.9578; 0.6660 0.9956 0.2345; 0.8304 0.2344 0.2261; 0.6661 0.1623 0.4730; 0.8325 0.4147 0.4572; 0.6693 0.9977 0.7090; 0.8300 0.2520 0.7157; 0.6748 0.1604 0.9710; 0.8218 0.4101 0.9876; 0.6549 0.4927 0.2250; 0.8456 0.7616 0.2331; 0.6683 0.6640 0.4562; 0.8328 0.9163 0.4691; 0.6747 0.5039 0.7190; 0.8350 0.7542 0.7088; 0.6686 0.6623 0.9856; 0.8378 0.9221 0.9715"}}, "run_times": ["one route's r²SCAN+rVV10 relaxations and elastic bands in our DFT code, with starts and steps from PET-MAD (96 atoms): 1,040 s on 8 vCPUs (AMD EPYC 9755).", "a search for paths with PET-MAD, and its r²SCAN+rVV10 saddles in our DFT code, 2 runs (96 atoms): 2,854 to 7,149 s each on 16 vCPUs (AMD EPYC 9755).", "r²SCAN+rVV10 single points in our DFT code, with a search for lower electronic states and Bader charges (96 atoms): 731 s on 8 vCPUs (AMD EPYC 9755).", "the phases, bands and saddle relaxed again in r²SCAN, in our DFT code, with steps from PET-MAD (96 atoms): 648 s on 8 vCPUs (AMD EPYC 9755).", "r²SCAN single points in our DFT code, with a search for lower electronic states (96 atoms): 385 s on 8 vCPUs (AMD EPYC 9755).", "the phases, bands and saddle relaxed again in PBEsol, in our DFT code, with steps from PET-MAD (96 atoms): 466 s on 8 vCPUs (AMD EPYC 9755).", "PBEsol single points in our DFT code, with a search for lower electronic states (96 atoms): 107 s on 8 vCPUs (AMD EPYC 9755).", "the phases, bands and saddle relaxed again in LDA, in our DFT code, with steps from PET-MAD (96 atoms): 584 s on 8 vCPUs (AMD EPYC 9755).", "LDA single points in our DFT code, with a search for lower electronic states (96 atoms): 62 s on 8 vCPUs (AMD EPYC 9755).", "HSE06 single points in our DFT code, with a search for lower electronic states (96 atoms): 32 s on one H100.", "r²SCAN+rVV10 single points in our DFT code, with a search for lower electronic states and Berry phases (96 atoms): 567 s on 8 vCPUs (AMD EPYC 9755).", "r²SCAN single points in our DFT code, with a search for lower electronic states and Berry phases (96 atoms): 796 s on 8 vCPUs (AMD EPYC 9755).", "PBEsol single points in our DFT code, with a search for lower electronic states and Berry phases (96 atoms): 162 s on 8 vCPUs (AMD EPYC 9755).", "LDA single points in our DFT code, with a search for lower electronic states and Berry phases (96 atoms): 162 s on 8 vCPUs (AMD EPYC 9755)."]}